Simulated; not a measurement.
{"formula": "La2NpZrN4", "space_group": "P2/m", "property": "band gap", "method": {"name": "HSE06, without phonons or spin–orbit coupling", "program": "dft", "known_error": "In our tests HSE06 left no gap in two magnets that are measured to have one of about 1 eV or more."}, "notes": ["The calculation keeps the crystal's symmetry, so it could miss a gap that needs orbitals or charges to order, or atoms to pair.", "The remaining notes are on the crystal's structure and ground state.", "A partly filled 5f shell has several states in r²SCAN, and a calculation can end in one that is up to 0.1 eV per atom above the lowest, with another gap and another ranking of the magnetic orders. In our tests, r²SCAN's volumes for metals with moments on uranium, plutonium or americium ran from 6% too small to 15% too large.", "The ground state's moments on neptunium are the spins alone, without the orbital moments that spin–orbit coupling brings. The real moments on neptunium, and their order, may be quite different, and in many such metals they vanish.", "DFT can miss strong correlation in the 5f bands of neptunium, so the real states at the Fermi level may be quite different.", "r²SCAN can give a metal moments that are too large, or that the real one lacks, and can choose the wrong order."], "structure": {"cell": {"a": 6.045, "b": 3.48, "c": 6.229, "beta": 108.54}, "sites": [["La", "1a", 0, 0, 0], ["La", "1e", 0.5, 0.5, 0], ["Np", "1f", 0, 0.5, 0.5], ["Zr", "1g", 0.5, 0, 0.5], ["N", "2m", 0.2484, 0, 0.7073], ["N", "2n", 0.2723, 0.5, 0.292]], "relaxed_in": "r²SCAN", "starting_structure": "a calculated one from the Alexandria database"}, "values": {"band_gap_eV": 0.0}, "ground_state": {"method": "r²SCAN", "program": "dft", "energy_above_hull_meV_per_atom": 4, "band_gap_eV": 0.0, "band_gap_with_spin_orbit_eV": 0.0, "magnetic_order": "antiferromagnetic"}, "run_times": {"this_property": ["HSE06 single point with band energies, 4 runs (16 atoms, 70 k-points, bands at 11 k-points, spin-polarised): 27 to 57 min each on 16 vCPUs (Intel Xeon), summing to 2.5 h.", "PBEsol+U single point, 3 runs (16 atoms, 15 k-points, spin-polarised): 14 to 40 s each on 4 vCPUs (Intel Xeon), summing to 88 s.", "PBEsol+U search for the lowest filling of the orbitals (16 atoms, 15 k-points, spin-polarised, light settings): 82 s on 4 vCPUs (Intel Xeon).", "Together these used 40 vCPU-hours."]}}